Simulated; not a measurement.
{"formula": "Cu4Ag2Au5", "space_group": "C2/m", "property": "optical response and colour of a metal", "method": {"name": "r²SCAN", "program": "dft", "known_error": "In our tests on 21 metals, its reflectance near 633 nm missed the measured one by 4 percentage points in the median, but by 19 to 28 in copper, TiN and AuAl₂, and in an earlier test by 38 in VN."}, "notes": ["The spectrum is that of independent particles, without local fields or spin–orbit coupling. The free electrons' damping isn't calculated, but taken as 0.1 eV. The transitions between bands are smeared by 0.1 eV, and their lifetimes, which would smooth peaks and dips, are left out.", "A reflectance is a flat surface's at normal incidence, and the colour is that of its mirror reflection in daylight. They and ε are means over polarisations. The film is free-standing and has that mean ε, and the sunlight is AM1.5G. The sphere is far smaller than the wavelength, and a value for a range is a mean over photon energy.", "r²SCAN puts the filled d bands of Cu and Au too high, so any transitions from them begin too low, in a true metal by some tenths of an eV.", "The lowest plasmon is taken as the first energy at which ε₁ rises through zero with an ε₂ under 2, or under 5 if that zero is sharp."], "structure": {"cell": {"a": 9.055, "b": 4.026, "c": 9.486, "beta": 101.96}, "sites": [["Cu", "4i", 0.1917, 0, 0.2719], ["Cu", "4i", 0.4501, 0, 0.1762], ["Ag", "4i", 0.0803, 0, 0.644], ["Au", "2a", 0, 0, 0], ["Au", "4i", 0.2803, 0, 0.902], ["Au", "4i", 0.3608, 0, 0.5587]], "relaxed_in": "r²SCAN", "starting_structure": "a calculated one from the Alexandria database"}, "values": {"unscreened_plasma_energy_of_free_electrons_eV": 7.81, "least_unscreened_plasma_energy_over_polarisations_eV": 7.49, "polarisation_of_plasmon_and_onset": "none, as they are those of the mean ε", "lowest_plasmon_eV": null, "interband_onset_eV": null, "reflectance_percent": {"450 nm": 52, "550 nm": 63, "633 nm": 76, "650 nm": 80}, "permittivity_at_633_nm": {"ε1": -10, "ε2": 5.8}, "interband_ε2": {"0.5 eV": 79, "0.75 eV": 24, "1 eV": 9.1, "1.25 eV": 4.4, "1.5 eV": 2.6, "2 eV": 5.3, "3 eV": 6.7, "5 eV": 4.5}, "plasmonic_quality_−ε1/ε2_at_633_nm": 1.8, "colour_CIELAB": {"L*": 84, "a*": 5, "b*": 11, "C*": 12}, "sunlight_absorbed_by_an_opaque_piece_percent": 21, "daylight_through_a_10_nm_film_percent": 46, "width_of_hyperbolic_range_eV": 0.0, "absorption_of_a_small_sphere_in_water_um2_per_um3": {"400 to 700 nm": 31, "700 to 1350 nm": 1.2}, "mean_interband_ε2_from_800_to_2500_nm": 17}, "ground_state": {"method": "r²SCAN", "program": "dft", "energy_above_hull_meV_per_atom": 54, "magnetic_order": "none"}, "notes_on_the_results": {"notes": ["The free electrons' plasma energy is 7.81 eV (8.1 at 11° from a, 7.9 along b and 7.5 at 23° from c). The mean ε₁ first rises through zero at 6.13 eV, but with an ε₂ of 3.9 that is too damped to count as a plasmon. With such a loss a zero counts only if its width is under a fifth of its energy, and this one's width is more than that energy. The mean ε has no plasmon up to 22 eV.", "Up to 8 eV, the mean ε₂ of the transitions between bands has a local peak of 7.0 at 2.6 eV. It is already over 1 at 0.3 eV, the lowest energy that is looked at, so no onset is given.", "At 633 nm, depending on the polarisation, the reflectance runs from 74 to 78%, a contrast of 3 points by the unrounded values.", "The absorption of a small sphere of it in water has no strong, clear peak between 0.5 and 5 eV, but rises to 88 μm² per μm³ by 5 eV. The sphere's plasmon needs ε₁ near −3.5 and a small ε₂.", "From 5.85 eV to 6.37 eV, ε₁ is negative for one polarisation and positive for another. But to count as hyperbolic it has to be larger in size than ε₂ in both, and no such range is 0.05 eV wide. Within that stretch it comes nearest at 6.17 eV, where ε is −0.10 + 3.8i at 6° from a and 0.10 + 3.9i nearly perpendicular to the ab plane."]}, "run_times": {"this_property": ["r²SCAN single point with independent-particle optics (11 atoms, 384 k-points, 192-point k-mesh for the optics, 159 bands, k·p interpolation between the k-points): 49 s on 16 vCPUs (AMD EPYC)."]}}